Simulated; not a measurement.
{"formula": "Na2YbNb2O7", "space_group": "Imm2", "property": "relaxed structure and formation energy", "method": {"name": "r²SCAN", "program": "dft", "known_error": "On oxides and halides in our tests, it missed measured formation enthalpies by 0.07 eV per atom and volumes by 1% on average. Its competing phases and elements may have used any of our builds. Put on one zero, their energies agreed within 0.13 meV per atom in nine of ten, but about one magnetic run in fifty ended in another state."}, "notes": ["The values with spin–orbit coupling rest on a further run, with no atom moved and the spins started along c. All the others leave it out.", "The hull is built from a list of measured and predicted phases of these elements, in the same method. Most of those were relaxed by a learned potential and then loosely by DFT, which in a few left the potential's cell as it was.", "In our tests the cohesive energies of 22 transition metals missed by 0.4 eV per atom on average, and a compound carries its elements' errors in proportion.", "A label such as O1 counts that element's sites, in the structure's order.", "The formation energy is relative to bcc Na, fcc Yb, bcc Nb and O₂ molecules.", "Our list of phases has no other structure of this formula, so none was compared.", "r²SCAN binds trivalent Yb too weakly, by about 0.6 eV for each Yb atom beyond its usual error, and divalent YbCl₂ by 0.4, in our tests against measurement. It also puts Yb's filled 4f levels too high, which narrows the gap of a compound of divalent Yb or closes it.", "Without a U, r²SCAN can turn an insulating oxide or halide with moments into a metal.", "r²SCAN can give a metal moments that are too large, or that the real one lacks, and can choose the wrong order."], "caution": "Some of these results are doubtful; see the notes after them.", "structure": {"cell": {"a": 3.969, "b": 19.319, "c": 4.096}, "sites": [["Na", "4d", 0, 0.2566, 0], ["Yb", "2a", 0, 0, 0.3966], ["Nb", "4d", 0, 0.3961, 0.4605], ["O", "2b", 0, 0.5, 0.5535], ["O", "4d", 0, 0.0896, -0.0174], ["O", "4d", 0, 0.2999, 0.5023], ["O", "4d", 0, 0.406, -0.0029]], "relaxed_in": "r²SCAN", "before_relaxation": {"source": "a calculated one from the Alexandria database", "space_group": "Imm2", "cell": {"a": 3.819, "b": 18.547, "c": 4.858}, "sites": [["Na", "4d", 0, 0.2757, 0], ["Yb", "2a", 0, 0, 0.4034], ["Nb", "4d", 0, 0.3964, 0.4753], ["O", "2b", 0, 0.5, 0.6339], ["O", "4d", 0, 0.0968, 0.0967], ["O", "4d", 0, 0.2949, 0.5084], ["O", "4d", 0, 0.4126, 0.1005]]}}, "values": {"formation_energy_eV_per_atom": -2.797, "energy_above_hull_meV_per_atom": 77, "cohesive_energy_eV_per_atom": 5.87, "band_gap_eV": 0.0, "states_at_fermi_level_per_eV_per_atom": null, "unenhanced_sommerfeld_coefficient_mJ_per_K2_per_mol_of_atoms": null, "density_g_per_cm3": 5.46, "volume_Å3_per_atom": 13.09, "magnetic_order": "ferromagnetic", "kind_of_order_is_decided_in_this_method": false, "net_moment_μB_per_formula_unit": 0.25, "formation_energy_with_spin_orbit_eV_per_atom": -2.798, "band_gap_with_spin_orbit_eV": 0.0, "states_at_fermi_level_with_spin_orbit_per_eV_per_atom": null, "dimensions_of_bonding": 3, "is_polar": true, "nearest_neighbours_Å": {"Nb–O": 1.87, "Na–O": 2.2, "Yb–O": 2.42}, "neighbours": {"Na": "5 O (4 at 2.20 to 2.26 and 1 at 2.89 Å) and 4 Na at 2.86 Å [1 more O at 3.23 Å]", "Yb": "10 O at 2.42 to 2.96 Å [2 more O at 3.34 Å]", "Nb": "6 O at 1.87 to 2.21 Å [NbO₆ octahedron, uneven bonds, angles 74 to 101°]", "O1": "2 Nb at 2.04 Å (158° apart) and 2 Yb at 2.43 Å", "O2": "2 Nb at 2.01 Å (163° apart) and 2 Yb at 2.42 and 2.96 Å", "O3": "1 Nb at 1.87 Å and 4 Na (1 at 2.20, 1 at 2.22 and 2 at 2.26 Å)", "O4": "2 Nb at 1.91 and 2.21 Å (169° apart), 2 Yb at 2.72 Å and 1 Na at 2.89 Å"}, "shortest_distances_of_other_pairs_Å": {"Na–Nb": 3.29, "Yb–Nb": 3.34, "Yb–Yb": 3.97, "Nb–Nb": 3.97}, "lowest_mixture_of_other_formulas": [{"formula": "NaNbO3", "space_group": "R3c", "share_of_atoms": 0.556, "formation_energy_eV_per_atom": -2.741, "structure_is_from": "the Materials Project"}, {"formula": "Yb3NbO6", "space_group": "R-3", "share_of_atoms": 0.278, "formation_energy_eV_per_atom": -3.395, "structure_is_by_analogy": true}, {"formula": "Na3NbO4", "space_group": "C2/m", "share_of_atoms": 0.111, "formation_energy_eV_per_atom": -2.438, "structure_is_from": "the Materials Project"}, {"formula": "NaNbO2", "space_group": "P6_3/mmc", "share_of_atoms": 0.056, "formation_energy_eV_per_atom": -2.466, "structure_is_from": "the Materials Project"}], "energy_above_that_mixture_meV_per_atom": 77}, "notes_on_the_results": {"notes": ["DFT reaches this structure both by itself and after a learned potential has taken the relaxation's first steps. No distortion of lower symmetry was looked for, except any that an order of spins or orbitals brings, so the crystal may be unstable against one.", "The crystal's relaxation moved far from the starting structure.", "Through its 5 O, Na shares edges with 4 Na and 2 Nb, and corners with 4 Na (Na–O–Na 122 to 136°), 2 Yb and 2 Nb. Through its 10 O, Yb shares faces with 2 Yb and 4 Nb, edges with 2 Yb and 4 Nb, and corners with 4 Na. Through its 6 O, Nb shares faces with 2 Yb, edges with 2 Na and 2 Yb, and corners with 2 Na and 5 Nb (Nb–O–Nb 158 to 169°).", "The magnetic order is undecided, since the lowest states are too close to rank with confidence.", "Spin–orbit coupling takes its largest spin moment from 0.28 to 0.18 μB.", "No value is given for the states at the Fermi level or the Sommerfeld coefficient, since the states vary too steeply with energy there for an average to describe them."]}, "run_times": {"relaxation_and_ground_state": ["The learned potential PET-MAD, first guess at the structure, which DFT may not use (12 atoms): 10 s on 4 vCPUs (AMD EPYC).", "r²SCAN single point, 11 runs (12 atoms): from 15 s (128 k-points, light settings) to 40 s (240 k-points, spin-polarised, light settings) on 4 vCPUs (Intel Xeon), summing to 5.2 min.", "r²SCAN single point, 11 runs: from 8 s (24 atoms, 64 k-points, spin-polarised, light settings) to 1.7 min (24 atoms, 400 k-points, spin-polarised) on 16 vCPUs, summing to 5.3 min.", "r²SCAN relaxation, 2 runs (12 atoms, 240 k-points): 17 s (7 steps) and 18 s (spin-polarised, 8 steps) on 16 vCPUs.", "r²SCAN relaxation, 2 runs (12 atoms): 22 s (100 k-points, 2 steps) and 52 s (64 k-points, 13 steps) on 4 vCPUs (Intel Xeon).", "r²SCAN single point with band energies (12 atoms, 800 k-points, bands at 229 k-points, spin-polarised): 70 s on 16 vCPUs (Intel Xeon).", "r²SCAN single point with density of states (12 atoms, 144 k-points, 1,152-point k-mesh for the density of states, spin-polarised): 18 s on 16 vCPUs (Intel Xeon).", "r²SCAN+SOC single point with density of states (12 atoms, 144 k-points, 1,152-point k-mesh for the density of states): 65 s on 16 vCPUs (Intel Xeon).", "Together these used 2.7 vCPU-hours."]}}